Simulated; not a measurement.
{"formula": "CsFe2Cl6", "space_group": "C2", "property": "relaxed structure and formation energy", "method": {"name": "r²SCAN+U+rVV10 (U = 2.5 eV on Fe)", "program": "dft", "known_error": "On oxides and halides with a U in our tests, it missed measured formation enthalpies by 0.03 eV per atom and volumes by 2% on average. Its competing phases and elements may have used any of our builds. Put on one zero, their energies agreed within 0.13 meV per atom in nine of ten, but about one magnetic run in fifty ended in another state."}, "notes": ["A learned potential took the relaxation's first steps, and DFT finished it. No distortion of lower symmetry was looked for, except any that an order of spins or orbitals brings, so the crystal may be unstable against one.", "The hull is built from a list of measured and predicted phases of these elements, in the same method. Most of those were relaxed by a learned potential and then loosely by DFT, which in a few left the potential's cell as it was.", "The energies of the metals with a U, and of O₂, F₂ and Cl₂, each have a shift that is fitted to measured formation enthalpies.", "A label such as Cs1 counts that element's sites, in the structure's order.", "The formation energy is relative to bcc Cs, Fe's fitted energy and Cl₂'s fitted energy.", "Its gap is called direct or indirect in the zone of the magnetic cell, which is twice as large as the crystal's primitive cell and folds its bands.", "In our tests on five chlorides and bromides, the gap in r²SCAN with a U was up to 1.5 eV too narrow.", "r²SCAN+U+rVV10 can choose the wrong magnetic order, or give one to a crystal that really has none.", "With a U, an order of the d orbitals can distort a crystal far more than it really does."], "caution": "Some of these results are doubtful; see the notes after them.", "values": {"formation_energy_eV_per_atom": -1.336, "energy_above_hull_meV_per_atom": 105, "band_gap_eV": 1.22, "gap_is_direct": false, "least_direct_gap_eV": 1.31, "density_g_per_cm3": 2.61, "volume_Å3_per_atom": 32.37, "magnetic_order": "antiferromagnetic", "kind_of_order_is_decided_in_this_method": true, "net_moment_μB_per_formula_unit": 0.0, "dimensions_of_bonding": 3, "is_polar": true, "nearest_neighbours_Å": {"Fe–Cl": 2.17, "Cs–Cl": 3.39}, "neighbours": {"Cs1 and Cs2": "8 Cl at 3.39 to 3.69 Å", "Fe1": "4 Cl at 2.17 to 2.25 Å [FeCl₄ tetrahedron, angles 104 to 113°]", "Fe2": "4 Cl at 2.20 to 2.44 Å [FeCl₄ tetrahedron, uneven bonds, angles 93 to 124°]", "Cl1 and Cl2": "1 Fe at 2.17 to 2.20 Å and 1 Cs at 3.39 to 3.53 Å", "Cl3 and Cl5": "2 Fe at 2.24 to 2.44 Å (106 to 114° apart)", "Cl4 and Cl6": "1 Fe at 2.20 to 2.24 Å and 3 Cs at 3.56 to 3.69 Å"}, "shortest_distances_of_other_pairs_Å": {"Fe–Fe": 3.75}, "lowest_mixture_of_other_formulas": [{"formula": "Cs3Fe2Cl9", "space_group": "P6_3/mmc", "share_of_atoms": 0.518, "formation_energy_eV_per_atom": -1.696, "structure_is_from": "the Materials Project"}, {"formula": "FeCl2", "space_group": "C2/m", "share_of_atoms": 0.333, "formation_energy_eV_per_atom": -1.217, "structure_is_from": "the Materials Project"}, {"formula": "FeCl3", "space_group": "R-3", "share_of_atoms": 0.148, "formation_energy_eV_per_atom": -1.054, "structure_is_from": "the Materials Project"}], "energy_above_that_mixture_meV_per_atom": 105}, "structure": {"cell": {"a": 12.925, "b": 14.975, "c": 6.102, "beta": 99.41}, "sites": [["Cs", "2a", 0, 0, 0], ["Cs", "2b", 0, 0.2713, 0.5], ["Fe", "4c", 0.1861, 0.7081, 0.9089], ["Fe", "4c", 0.1926, 0.5539, 0.3946], ["Cl", "4c", 0.1052, 0.4389, 0.2337], ["Cl", "4c", 0.1184, 0.8266, 0.7382], ["Cl", "4c", 0.1277, 0.5808, 0.7402], ["Cl", "4c", 0.1318, 0.0614, 0.5373], ["Cl", "4c", 0.1346, 0.6996, 0.2424], ["Cl", "4c", 0.1412, 0.2097, 0.0436]], "relaxed_in": "r²SCAN+U+rVV10 (U = 2.5 eV on Fe)", "before_relaxation": {"source": "a calculated one from the Alexandria database", "space_group": "C2/c", "cell": {"a": 13.773, "b": 15.259, "c": 6.299, "beta": 96.04}, "sites": [["Cs", "4e", 0, 0.1385, 0.25], ["Fe", "8f", 0.2068, 0.4286, 0.2064], ["Cl", "8f", 0.1246, 0.32, 0.0524], ["Cl", "8f", 0.1313, 0.0799, 0.7689], ["Cl", "8f", 0.1601, 0.4386, 0.5521]]}}, "notes_on_the_results": {"notes": ["The crystal's relaxation began in space group C2/c with 18 atoms in the primitive cell, and didn't keep that symmetry.", "Through its 4 Cl, each Fe shares corners with 2 Fe (Fe–Cl–Fe 106 to 114°). That count leaves out Cs.", "No other structure of this formula was found to lie lower.", "Occupations of the d shells' natural orbitals, out of 1 for each spin, with U = 2.5 eV on Fe: Fe2, majority 1.00 × 2, 0.99 × 3 and minority 0.99, 0.12, 0.11, 0.06, 0.05; Fe1, majority 1.00 × 4, 0.99 and minority 0.25 × 2, 0.24, 0.13, 0.12.", "The electrons with a U may settle in several states, and this is the lowest that a search found in this cell. The orbitals with a U have less symmetry than the starting structure, and the atoms were free to follow."]}, "run_times": {"relaxation_and_ground_state": ["The learned potential PET-OMat, first guess at the structure, which DFT may not use (18 atoms): 6 s on 4 vCPUs (Intel Xeon).", "r²SCAN+U+rVV10 single point (18 atoms, 16 k-points, spin-polarised): 44 s on 16 vCPUs (Intel Xeon).", "r²SCAN+U+rVV10 search for the lowest filling of the orbitals, 3 runs (spin-polarised, light settings): from 3.0 min (36 atoms, 3 k-points) to 11 min (18 atoms, 5 k-points) on 4 vCPUs (Intel Xeon), summing to 21 min.", "r²SCAN+U+rVV10 single point, 31 runs (spin-polarised): from 12 s (36 atoms, 2×2×2 k-mesh, light settings) to 40 s (18 atoms, 54 k-points, light settings) on 16 vCPUs, summing to 11 min.", "r²SCAN+U+rVV10 single point (18 atoms, 16 k-points, light settings): 21 s on 4 vCPUs (Intel Xeon).", "r²SCAN+U+rVV10 relaxation, 8 runs (spin-polarised): from 19 s (18 atoms, 16 k-points, 2 steps) to 1.9 min (36 atoms, 8 k-points, 9 steps) on 16 vCPUs, summing to 8.0 min.", "r²SCAN+U+rVV10 single point with band energies, 2 runs (36 atoms, 40 k-points, spin-polarised): 75 s (bands at 23 k-points) and 3.0 min (bands at 37 k-points) on 16 vCPUs.", "Together these used 7.9 vCPU-hours."]}}